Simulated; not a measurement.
{"formula": "Ba2Mn2O5", "space_group": "Pbam", "property": "orbital make-up of the electronic states", "method": {"name": "r²SCAN+U (U = 1.7 eV on Mn), with Löwdin's projections of the states", "program": "our DFT code", "known_error": "In our tests on eleven compounds of Cr to Ni, VASP's U, which acts on other orbitals than our DFT code's, gave the d states 1 to 9 points more of the valence edge, in one made the lowest empty state another band's, and moved the d states' centre up by up to 0.4 eV and the anion's p down by up to 0.6 in the five where those were compared, while another choice of orbitals often changes a share by 10 to 60% of itself."}, "notes": ["Our DFT code projects the states on free atoms' orbitals, made orthogonal by Löwdin's method, and our own script averages over energy, so counts and shares are approximate.", "A shell's centre is the mean energy of the middle 80% of its filled states, over all its element's atoms, and its marks are the means around their 10% and 90% points. Its count includes its share of the bonds, so a formally empty shell has one too.", "What a shell has below the lowest energy that is counted, as in the 2s bands of N, O and F, is left out, so its count can be short.", "Energies are from the valence-band top, and states are counted down to −12 eV, or −17 for Ba 5p. A shell may have gaps between its marks, so its centre is a mean and needn't be a level. Weight in a distant band can pull a mark far out, and the centre too.", "The U lowers the filled states of the shell that it acts on and raises the empty ones, so these figures depend on its size.", "The shares of the highest filled and the lowest empty state are means over any states that are degenerate with them. Those within 0.3 eV can differ, since a flatter band nearby can outweigh that state.", "The rest of the states lies in shells that aren't named, such as most elements' outer s, or in no orbital, as between the atoms. Most metals' empty p shells aren't projected on, so their neighbours' counts and shares take in part of that weight.", "The empty d shell of Ba is projected on for the shares, and not for the counts.", "The d shell of Ba is wide enough to take in part of the neighbours' states, so its weight in the filled states can be too high.", "These states are calculated without spin–orbit coupling, which would split Ba 5p.", "The remaining notes are on the crystal's structure and ground state.", "In our tests on oxides, the gap in r²SCAN with a U missed measured ones by 0.5 eV on average, and was about as often too wide as too narrow.", "r²SCAN+U can choose the wrong magnetic order, or give one to a crystal that really has none."], "caution": "The crystal's structure or ground state is in some doubt; see the notes after the results.", "structure": {"cell": {"a": 5.757, "b": 11.357, "c": 3.884}, "sites": [["Ba", "4g", 0.2431, 0.1316, 0], ["Mn", "4h", 0.2288, 0.872, 0.5], ["O", "2b", 0, 0, 0.5], ["O", "4g", 0.2373, 0.3887, 0], ["O", "4h", 0.0193, 0.2642, 0.5]], "relaxed_in": "r²SCAN+U (U = 1.7 eV on Mn)", "starting_structure": "a guess, made by putting other elements into another crystal's structure, and relaxing or resizing it with learned potentials"}, "values": {"filled_shells": {"Ba 5p": {"electrons_per_atom": 5.9, "centre_eV": -10.6, "lower_mark_eV": -11.0, "upper_mark_eV": -9.1}, "Mn 3d": {"electrons_per_atom": 5.0, "centre_eV": -3.35, "lower_mark_eV": -4.8, "upper_mark_eV": -0.7}, "O 2p": {"electrons_per_atom": 5.2, "centre_eV": -2.21, "lower_mark_eV": -4.7, "upper_mark_eV": -0.5}}, "shares_within_0.3_eV_of_the_valence_band_top_percent": {"O 2p": 77, "Mn 3d": 17, "Ba 5d": 2, "the rest": 4}, "shares_within_0.3_eV_of_the_conduction_band_bottom_percent": {"Mn 3d": 60, "O 2p": 28, "Ba 5d": 3, "the rest": 10}, "shares_of_the_highest_filled_state_percent": {"O 2p": 55, "Mn 3d": 37, "the rest": 7}, "shares_of_the_lowest_empty_state_percent": {"Mn 3d": 63, "O 2p": 23, "Ba 5d": 3, "the rest": 11}}, "ground_state": {"method": "r²SCAN+U", "program": "our DFT code", "energy_above_hull_meV_per_atom": 22, "magnetic_order": "antiferromagnetic"}, "notes_on_the_results": {"notes": ["The highest energy at which Ba 5p holds most of the states is −10.17 eV, and the next band begins 4.70 eV above that.", "The remaining notes are on the crystal's structure and ground state.", "The crystal lies 22 meV per atom above another structure of this formula, one from our own calculations in space group Ama2.", "In rougher runs, whose k-points may differ, another magnetic order has nearly the lowest one's energy, and a gap in r²SCAN+U that is about 1.0 eV narrower.", "The electrons with a U may settle in several states, and this is the lowest that a search found in this cell."]}, "run_times": {"this_property": ["Our DFT code, r²SCAN+U single point with density of states, 2 runs (36 atoms, 60 k-points, 350-point k-mesh for the density of states, spin-polarised): 89 s to 1.8 min each on 16 vCPUs (AMD EPYC).", "Of these, the runs added for the analysis of the shells (methods run: r²SCAN+U) used 24 vCPU-minutes.", "Of these, the runs added for the analysis of the band edges (methods run: r²SCAN+U) used 29 vCPU-minutes.", "A calculation may also rest on runs that weren't added for it."]}}